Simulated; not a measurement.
{"formula": "ScIn2Se4", "space_group": "R-3m", "property": "Bader charges", "method": {"name": "r²SCAN+rVV10, with Bader's analysis of the density", "program": "our DFT code", "known_error": "In our tests on over 100 crystals, our DFT code's and VASP's mean charges of an element differed by 0.01 e in the median, and by about 0.3 e at most, in perchlorates, where our DFT code's match a calculation with all the electrons."}, "notes": ["Sites are numbered by element in the order of the structure's list, and are given only where an element's atoms differ by 0.05 e or more.", "A Bader charge is not an oxidation state: in a salt it's usually smaller, and in an alloy it also counts how the atoms share the space.", "Our own script averages the atoms' charges, and gives any maximum of the density on a bond between two like atoms of a non-metal or metalloid to those atoms.", "Electrons between the atoms, as in an electride, count as an atom's unless the density has a maximum there."], "values": {"mean_charges_e": {"Sc": 1.73, "In": 1.03, "Se": -0.95}, "charges_of_unlike_sites_e": {"Se1": -0.75, "Se2": -1.15}, "mean_basin_volumes_Å3": {"Sc": 11.5, "In": 22.0, "Se": 34.0}}, "structure": {"cell": {"a": 4.036, "c": 40.732}, "sites": [["Sc", "3a", 0, 0, 0], ["In", "6c", 0, 0, 0.2337], ["Se", "6c", 0, 0, 0.1299], ["Se", "6c", 0, 0, 0.2981]], "relaxed_in": "r²SCAN+rVV10", "starting_structure": "a calculated one from the Alexandria database"}, "ground_state": {"method": "r²SCAN+rVV10", "program": "our DFT code", "energy_above_hull_meV_per_atom": 107, "magnetic_order": "none"}, "run_times": {"this_property": ["Our DFT code, r²SCAN+rVV10 single point with Bader charges (7 atoms, 432 k-points): 19 s on 4 vCPUs (AMD EPYC)."]}}